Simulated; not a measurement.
{"formula": "Ca3Ga2Si3O12", "space_group": "Ia-3d", "property": "effective masses", "method": {"name": "r²SCAN without spin–orbit coupling or phonons, as the bare bands' conductivity masses, averaged over each edge's carriers at 300 K", "program": "The DFT code and BoltzTraP2 26.3.1", "known_error": "We have no test on bands as narrow as its holes', whose masses depend strongly on the functional, and whose real carriers often hop as small polarons, while in our tests the electrons' masses of 12 semiconductors were 8% off HSE06's."}, "notes": ["The distance to the next band is the least at one k-point, among the states within 0.1 eV of the edge.", "The remaining notes are on the crystal's structure and ground state.", "The gap in r²SCAN is typically 20 to 30% too narrow, by our tests."], "structure": {"cell": {"a": 11.982}, "sites": [["Ca", "24c", 0.125, 0, 0.25], ["Ga", "16a", 0, 0, 0], ["Si", "24d", 0.375, 0, 0.25], ["O", "96h", 0.0388, 0.0477, 0.6542]], "relaxed_in": "r²SCAN", "starting_structure": "a calculated one from the Materials Project"}, "values": {"electron_mass_mₑ": 0.45, "electron_density_of_states_mass_mₑ": 0.44, "effective_density_of_conduction_states_at_300_K_per_cm3": 7.4e+18, "conduction_bottom_at": "Γ", "distance_to_the_next_conduction_band_eV": 0.91, "hole_mass_mₑ": 7.4, "hole_density_of_states_mass_mₑ": 10, "effective_density_of_valence_states_at_300_K_per_cm3": 8.4e+20, "valence_top_at": "Γ", "distance_to_the_next_valence_band_eV": 0.0}, "ground_state": {"method": "r²SCAN", "program": "dft", "energy_above_hull_meV_per_atom": 0, "magnetic_order": "none"}, "notes_on_the_results": {"notes": ["Three bands meet at the valence top."]}, "run_times": {"this_property": ["r²SCAN single point with band energies, 7 runs (80 atoms, 3×3×3 k-mesh): from 23 s (bands at 8 k-points) to 9.1 min (bands at 320 k-points) on 16 vCPUs (AMD EPYC), summing to 19 min.", "BoltzTraP2, band interpolation and Boltzmann transport (80 atoms, 25 bands, 89 irreducible k-points): 5 s on 4 vCPUs (AMD EPYC).", "Together these used 5.0 vCPU-hours."]}}